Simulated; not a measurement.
{"formula": "La7Ru2Ge2", "space_group": "Imm2", "property": "plasma frequency and Fermi velocity", "method": {"name": "r²SCAN", "program": "The DFT code and BoltzTraP2 26.3.1", "known_error": "In our tests on 28 metals, its plasma frequencies missed the measured ones by 13% in the median and were mostly too high, most of all in the magnets Fe and FeSn, at 1.7 and 2.6 times the measured."}, "notes": ["BoltzTraP2 interpolated the bands from 2236 irreducible k-points. The sums over the Fermi surface are at 300 K, without spin–orbit coupling. The plasma frequency is Drude's, unscreened. All electrons are taken to have one mean free path λ, which isn't calculated. Correlations that make electrons heavier are left out."], "structure": {"cell": {"a": 4.447, "b": 14.524, "c": 9.721}, "sites": [["La", "2a", 0, 0, 0], ["La", "4d", 0, 0.105, 0.4072], ["La", "4d", 0, 0.3201, 0.6499], ["La", "4d", 0, 0.3759, 0.2268], ["Ru", "2a", 0, 0, 0.6689], ["Ru", "2b", 0, 0.5, 0.6945], ["Ge", "4d", 0, 0.2325, 0.947]], "relaxed_in": "r²SCAN", "starting_structure": "a calculated one from the Alexandria database"}, "values": {"plasma_frequency_eV": 1.58, "rms_fermi_velocity_1e5_m_per_s": 1.88, "resistivity_times_mean_free_path_1e-16_ohm_m2": 40.0, "lowest_plasma_frequency_eV": 0.97, "highest_plasma_frequency_eV": 2.1, "resistivity_times_mean_free_path_along_best_axis_1e-16_ohm_m2": 23.8, "resistivity_times_mean_free_path_along_worst_axis_1e-16_ohm_m2": 92.8}, "ground_state": {"method": "r²SCAN", "program": "dft", "energy_above_hull_meV_per_atom": 97, "magnetic_order": "none"}, "notes_on_the_results": {"notes": ["The plasma frequency is 2.10 eV along a, 1.45 along b and 0.97 along c, with a root mean square of 1.58. On their own k-mesh, these sums have 0.77 states per eV and atom at the Fermi level.", "The resistivity times λ is 23.8 × 10⁻¹⁶ Ω m² along a, 45.0 along b and 92.8 along c, with a harmonic mean of 40.0."]}, "run_times": {"this_property": ["r²SCAN single point with band energies, 10 runs (11 atoms, 135 k-points): from 20 s (bands at 54 k-points) to 2.9 min (bands at 1,118 k-points) on 16 vCPUs, summing to 14 min.", "BoltzTraP2, band interpolation and Boltzmann transport, 5 runs (11 atoms, 6 bands): from 3 s (54 irreducible k-points) to 31 s (2,236 irreducible k-points) on 4 vCPUs (AMD EPYC), summing to 48 s.", "Together these used 3.8 vCPU-hours."]}}